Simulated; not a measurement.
{"formula": "Pt2Si", "space_group": "I4/mmm", "property": "relaxed structure and ground state", "method": {"name": "rVV10", "program": "VASP 6.6.1", "in_general": "The crystal is relaxed with density functional theory in VASP, a plane-wave PAW code, using rVV10, a nonlocal van der Waals functional, with spin. DFT starts from a learned potential's guess (PET-MAD or PET-OMat) where that lies near the starting structure, and from the starting structure too where the guess goes far. A few collinear magnetic orders are tried wherever a moment survives, and the relaxation keeps the starting symmetry unless such an order lowers it. All this is at 0 K, for perfectly ordered crystals, without zero-point energy, spin–orbit coupling or a Hubbard U. VASP gives the energies, forces and stresses, and our own optimiser moves the atoms and the cell, with the stress corrected for the finite cutoff."}, "values": {"volume_Å3_per_atom": 16.26, "density_g_per_cm3": 14.24, "formation_energy_eV_per_atom": -0.618, "band_gap_eV": 0.0, "magnetic_order": "none"}, "structure": {"cell": {"a": 4.006, "c": 6.079}, "sites": [["Pt", "4d", 0, 0.5, 0.25], ["Si", "2a", 0, 0, 0]], "relaxed_in": "rVV10", "starting_structure": "a measured one from the Crystallography Open Database", "before_relaxation": {"space_group": "I4/mmm", "cell": {"a": 3.948, "c": 5.963}, "sites": [["Pt", "4d", 0, 0.5, 0.25], ["Si", "2a", 0, 0, 0]]}}, "measured": ["Measured at an unlisted temperature: a = 3.948 Å and c = 5.963 Å (Zeitschrift für Metallkunde 69, 524, 1978; COD 1539010). The relaxed volume is 5.0% larger."], "notes_on_the_results": {"notes": ["Relaxed Pt₂Si: space group I4/mmm, 3 atoms in the primitive cell, 16.26 Å³ per atom, 14.24 g/cm³", "Neighbours: Pt has 4 Si at 2.51 Å and 6 Pt (4 at 2.83 and 2 at 3.04 Å). Si has 8 Pt at 2.51 Å [cube].", "Formation energy: −0.618 eV per atom, from fcc Pt (space group Fm-3m) and Si (space group Fd-3m).", "Magnetism: no moments. No lower state came from starting with parallel spins.", "Band gap (rVV10): none, so it is a metal. The density of states at the Fermi level, averaged over about 0.1 eV, is 0.26 per eV per atom."]}, "run_times": {"this_calculation": ["VASP, rVV10 single point, 3 runs (3 atoms, light settings): from 16 s (8×8×8 k-mesh) to 24 s (5×5×5 k-mesh, spin-polarised) on 16 vCPUs, summing to 60 s.", "The learned potential PET-OMat, finite-difference Hessian to precondition DFT's relaxation, 2 runs (3 atoms): 7 to 8 s each on 4 vCPUs (Intel Xeon).", "VASP, rVV10 relaxation, 2 runs (3 atoms): 74 s (432 k-points, 5 steps) and 2.1 min (13×13×13 k-mesh, 4 steps) on 16 vCPUs (Intel Xeon).", "VASP, rVV10 single point with band energies (3 atoms, 10×10×10 k-mesh, bands at 215 k-points): 45 s on 16 vCPUs (AMD EPYC).", "Together these used 83 vCPU-minutes."]}}